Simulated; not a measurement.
{"material": "amorphous Y₀.₇Hf₀.₃O₁.₄₁N₀.₁₆ on 4H-SiC", "family": "amorphous insulators on GaN and silicon carbide", "design": {"channel": "4H-SiC", "host": "Y", "guest": "Hf", "share": 0.3, "nitrogen": 0.1}, "what": "one cell of amorphous Y₀.₇Hf₀.₃O₁.₄₁N₀.₁₆", "formula": "Hf12Y28N6O57", "method": "Quenched from the melt with the learned potential PET-MAD, which also gave the vibrations, and relaxed with its cell in r²SCAN (our DFT code). The gap with vibrations is from one snapshot, so its difference from the gap at rest is noisy. A gap is at Γ. It passes over one filled level for every 20 anions, and up to as many empty ones that are spread over fewer than ten atoms. The optical permittivity is from r²SCAN in VASP.", "check_against_measurements": {"summary": "Barriers for holes were compared with 18 photoemission values from three groups, mostly of simple oxides on GaN. A change of insulator within one group's values was 0.63 eV off, against 1.03 eV for predicting no change, but among the metal oxides alone it was hardly better than predicting no change. Barriers for electrons failed the same check (1.6 eV off, no better than no change), and oxynitrides, the interface's own dipole and the other properties are unchecked.", "properties": {"barrier for holes": {"bar": "missed, with an error in a change of 0.63 eV, where 0.5 was allowed and predicting no change gives 1.03", "least_change_taken_as_resolved": "0.65 eV"}}, "failed": {"barrier for electrons": "an error in a change of 1.63 eV, against a bar of 0.50 and 1.60 for predicting no change"}}, "known_limit": "Against 12 measured cases on GaN and SiC, ten of this method's conduction edges were within about 0.8 eV, as often high as low. MgO's was about 3 eV too low, and that of an oxide of Al and Ti 1.5 eV too high. So a change in the barrier for electrons between insulators was no better than predicting none.", "caveats": ["By our own rule, a cell is partly crystallised if its cations' strongest Bragg peak is over half a perfect crystal's. Glassy ones have 0.15 to 0.4 of it, and some lie between.", "The hybrid's gaps of these glasses can miss those of real films by about 2 eV either way. Silica's is 9.9 eV against a measured 8.9 (Afanas'ev and Stesmans, 2000), and MgO's barriers on GaN are 2.3 eV for holes and 0.1 for electrons, against a measured 1.2 and 2.8 (Supardan and colleagues, 2019)."], "quench_ps": 13.8, "partly_crystallised": false, "density_g_cm3": 6.333, "optical_permittivity_zz": 4.126, "gap_ev": {"r2scan": 3.438, "hse06": 4.279, "dielectric_dependent_pbe0": 4.949, "dielectric_dependent_pbe0_with_vibrations": 4.816}, "cations": {"Hf": {"anions_around": 6.0, "median_bond_angstrom": 2.089}, "Y": {"anions_around": 6.429, "median_bond_angstrom": 2.304}}, "largest_force_left_ev_angstrom": 0.051, "structure_from_learned_potential": {"lattice_angstrom": [[11.388, 0.0, 0.0], [0.0, 11.388, 0.0], [0.0, 0.0, 11.388]], "sites_fractional": [["Hf", 0.101, 0.6852, 0.5], ["Hf", 0.9581, 0.2907, 0.9092], ["O", 0.4411, 0.0947, 0.2466], ["Y", 0.4716, 0.6246, 0.0719], ["O", 0.7872, 0.2947, 0.5215], ["O", 0.3908, 0.0294, 0.7959], ["O", 0.2, 0.5668, 0.4108], ["Y", 0.0603, 0.2268, 0.2036], ["O", 0.5579, 0.1634, 0.5223], ["N", 0.4328, 0.9537, 0.0659], ["Hf", 0.7163, 0.8188, 0.092], ["O", 0.6169, 0.4985, 0.7583], ["Y", 0.9758, 0.4091, 0.5502], ["O", 0.4303, 0.7708, 0.7227], ["Y", 0.5465, 0.1191, 0.08], ["Y", 0.1761, 0.4285, 0.7461], ["Y", 0.3519, 0.6724, 0.3596], ["Y", 0.7284, 0.362, 0.1006], ["O", 0.3462, 0.4831, 0.988], ["O", 0.9394, 0.5967, 0.4422], ["Hf", 0.8785, 0.1575, 0.4385], ["O", 0.0515, 0.7967, 0.3558], ["Y", 0.9881, 0.7609, 0.1599], ["O", 0.8349, 0.6781, 0.777], ["O", 0.2303, 0.159, 0.3879], ["Y", 0.8216, 0.0771, 0.1673], ["O", 0.9843, 0.3721, 0.7456], ["O", 0.255, 0.7803, 0.4979], ["O", 0.1454, 0.5803, 0.8707], ["N", 0.589, 0.4729, 0.0227], ["O", 0.0729, 0.5734, 0.6369], ["Hf", 0.2729, 0.8763, 0.0671], ["O", 0.3651, 0.5332, 0.7367], ["Y", 0.8829, 0.8659, 0.4169], ["O", 0.0621, 0.5877, 0.1702], ["Y", 0.7585, 0.3533, 0.7174], ["Y", 0.6376, 0.9498, 0.5423], ["Y", 0.6709, 0.6538, 0.3508], ["O", 0.3636, 0.2718, 0.7497], ["O", 0.7292, 0.1799, 0.0241], ["N", 0.3482, 0.7457, 0.9701], ["Y", 0.0164, 0.7318, 0.8149], ["Y", 0.52, 0.618, 0.6426], ["N", 0.9713, 0.0603, 0.3117], ["O", 0.3471, 0.0914, 0.5757], ["O", 0.7839, 0.2201, 0.295], ["Y", 0.4992, 0.8794, 0.8868], ["O", 0.6612, 0.9528, 0.9699], ["O", 0.7353, 0.4764, 0.2892], ["O", 0.4804, 0.9487, 0.421], ["O", 0.6087, 0.7306, 0.9698], ["O", 0.3821, 0.5398, 0.2263], ["Y", 0.1506, 0.9621, 0.3452], ["O", 0.1364, 0.3257, 0.9209], ["Y", 0.4791, 0.3979, 0.8663], ["Y", 0.7277, 0.0812, 0.8509], ["O", 0.1837, 0.3501, 0.5639], ["O", 0.658, 0.9726, 0.2028], ["O", 0.1869, 0.7928, 0.7474], ["Y", 0.6453, 0.3207, 0.3827], ["O", 0.0042, 0.196, 0.5551], ["O", 0.218, 0.3384, 0.1835], ["Hf", 0.4851, 0.9168, 0.2411], ["O", 0.5652, 0.749, 0.2136], ["O", 0.1994, 0.0006, 0.9577], ["O", 0.8769, 0.9146, 0.0792], ["O", 0.8159, 0.3991, 0.9106], ["O", 0.1178, 0.9306, 0.1572], ["Hf", 0.0277, 0.9684, 0.9854], ["Y", 0.7277, 0.5843, 0.9133], ["Y", 0.292, 0.9066, 0.6394], ["Y", 0.9354, 0.4922, 0.2704], ["O", 0.8266, 0.6824, 0.0514], ["O", 0.8797, 0.1741, 0.7958], ["O", 0.8042, 0.4974, 0.605], ["O", 0.1426, 0.1282, 0.7407], ["N", 0.82, 0.0176, 0.5293], ["O", 0.5074, 0.6079, 0.4544], ["O", 0.4224, 0.2395, 0.9945], ["O", 0.6106, 0.2357, 0.7849], ["O", 0.9855, 0.1399, 0.0341], ["Y", 0.4182, 0.3632, 0.1512], ["Hf", 0.8403, 0.6643, 0.6033], ["Hf", 0.1802, 0.1712, 0.5757], ["Y", 0.2383, 0.3848, 0.3765], ["O", 0.0278, 0.3507, 0.3577], ["O", 0.9519, 0.9286, 0.8315], ["O", 0.4255, 0.315, 0.3759], ["O", 0.9513, 0.3621, 0.1083], ["N", 0.7125, 0.7574, 0.5208], ["O", 0.3199, 0.834, 0.2454], ["Hf", 0.2929, 0.6745, 0.8229], ["Hf", 0.4821, 0.1466, 0.6949], ["O", 0.5834, 0.2802, 0.1978], ["O", 0.9712, 0.793, 0.5907], ["Hf", 0.4148, 0.1401, 0.4107], ["Y", 0.2706, 0.1615, 0.8886], ["Y", 0.976, 0.0247, 0.6696], ["Y", 0.1638, 0.4814, 0.0472], ["O", 0.076, 0.792, 0.9882], ["O", 0.6029, 0.9999, 0.7207], ["O", 0.1304, 0.9921, 0.5464], ["O", 0.8049, 0.7743, 0.2642]]}, "structure_after_r2scan": {"lattice_angstrom": [[11.359, 0.316, -0.082], [0.316, 11.343, 0.022], [-0.082, 0.022, 11.462]], "sites_fractional": [["Hf", 0.1081, 0.6859, 0.5074], ["Hf", 0.9614, 0.2853, 0.8882], ["O", 0.4491, 0.0992, 0.2495], ["Y", 0.4792, 0.6216, 0.0757], ["O", 0.7745, 0.3007, 0.5149], ["O", 0.392, 0.0282, 0.7997], ["O", 0.2059, 0.5667, 0.4138], ["Y", 0.0528, 0.2353, 0.2017], ["O", 0.5526, 0.1599, 0.5304], ["N", 0.4338, 0.9551, 0.0705], ["Hf", 0.7235, 0.8123, 0.0911], ["O", 0.6115, 0.4948, 0.7541], ["Y", 0.9735, 0.412, 0.5467], ["O", 0.4259, 0.7668, 0.7335], ["Y", 0.5484, 0.1178, 0.0812], ["Y", 0.181, 0.4268, 0.7439], ["Y", 0.3533, 0.6696, 0.3606], ["Y", 0.7305, 0.3579, 0.0975], ["O", 0.344, 0.4848, 0.9938], ["O", 0.9404, 0.6023, 0.4465], ["Hf", 0.8728, 0.1608, 0.4356], ["O", 0.0595, 0.7974, 0.3604], ["Y", 1.0, 0.7635, 0.1598], ["O", 0.829, 0.6869, 0.7743], ["O", 0.2293, 0.1577, 0.3899], ["Y", 0.8211, 0.0747, 0.1697], ["O", 0.9921, 0.3671, 0.7365], ["O", 0.2653, 0.7679, 0.5137], ["O", 0.1414, 0.5817, 0.8702], ["N", 0.5955, 0.4744, 0.0109], ["O", 0.0744, 0.5717, 0.6377], ["Hf", 0.2782, 0.8794, 0.0718], ["O", 0.3589, 0.5322, 0.7417], ["Y", 0.8819, 0.8589, 0.4143], ["O", 0.07, 0.5864, 0.1744], ["Y", 0.7495, 0.3474, 0.7072], ["Y", 0.6408, 0.9569, 0.5443], ["Y", 0.6726, 0.6545, 0.3548], ["O", 0.356, 0.2736, 0.7529], ["O", 0.7268, 0.1746, 0.0228], ["N", 0.3524, 0.7482, 0.9728], ["Y", 0.0083, 0.7358, 0.8191], ["Y", 0.5032, 0.6115, 0.6439], ["N", 0.9736, 0.0683, 0.3087], ["O", 0.3469, 0.0883, 0.5801], ["O", 0.7756, 0.2208, 0.2916], ["Y", 0.5008, 0.8763, 0.891], ["O", 0.6604, 0.9504, 0.9729], ["O", 0.7317, 0.4787, 0.2854], ["O", 0.4837, 0.9498, 0.4215], ["O", 0.6135, 0.7279, 0.975], ["O", 0.3945, 0.54, 0.2281], ["Y", 0.1491, 0.965, 0.3456], ["O", 0.1365, 0.3241, 0.9198], ["Y", 0.4799, 0.3948, 0.8689], ["Y", 0.7364, 0.0712, 0.8536], ["O", 0.1809, 0.347, 0.5623], ["O", 0.665, 0.9665, 0.207], ["O", 0.179, 0.7972, 0.7521], ["Y", 0.6347, 0.3314, 0.3728], ["O", 0.9996, 0.1969, 0.5512], ["O", 0.2133, 0.3378, 0.1827], ["Hf", 0.4912, 0.9176, 0.2437], ["O", 0.5734, 0.7483, 0.2126], ["O", 0.1976, 0.0024, 0.96], ["O", 0.8801, 0.9139, 0.0794], ["O", 0.8205, 0.3946, 0.9015], ["O", 0.1175, 0.9298, 0.1566], ["Hf", 0.0278, 0.9708, 0.9862], ["Y", 0.7311, 0.5821, 0.9059], ["Y", 0.2908, 0.905, 0.6485], ["Y", 0.9291, 0.507, 0.2654], ["O", 0.84, 0.6803, 0.0387], ["O", 0.8725, 0.177, 0.7807], ["O", 0.8052, 0.5016, 0.6099], ["O", 0.1412, 0.1231, 0.7398], ["N", 0.8218, 0.0186, 0.5221], ["O", 0.5138, 0.6033, 0.456], ["O", 0.4214, 0.2395, 0.9931], ["O", 0.6066, 0.2345, 0.7855], ["O", 0.9816, 0.1441, 0.0286], ["Y", 0.408, 0.3613, 0.1517], ["Hf", 0.8426, 0.6675, 0.6025], ["Hf", 0.1761, 0.1683, 0.5755], ["Y", 0.2301, 0.3823, 0.3766], ["O", 0.0249, 0.3598, 0.3562], ["O", 0.9386, 0.9398, 0.8349], ["O", 0.4206, 0.3128, 0.3756], ["O", 0.9404, 0.3735, 0.1189], ["N", 0.7209, 0.7674, 0.5109], ["O", 0.3262, 0.8386, 0.251], ["Hf", 0.2872, 0.6757, 0.832], ["Hf", 0.48, 0.1445, 0.6991], ["O", 0.5806, 0.2853, 0.1913], ["O", 0.9712, 0.7962, 0.5939], ["Hf", 0.4142, 0.1367, 0.4137], ["Y", 0.2711, 0.16, 0.8916], ["Y", 0.9765, 0.0209, 0.6649], ["Y", 0.1573, 0.4806, 0.0422], ["O", 0.0799, 0.7932, 0.9863], ["O", 0.607, 0.9971, 0.7251], ["O", 0.1328, 0.9893, 0.5446], ["O", 0.8183, 0.7549, 0.2582]]}, "run_times": ["r²SCAN and HSE06 on the channel's crystal in our DFT code (8 atoms): 8 s on 16 vCPUs (Intel Xeon).", "melt, quench and vibrations of the glass with PET-MAD, 6 runs (103 atoms): 1,022 to 2,383 s each on 4 vCPUs (AMD EPYC, Intel Xeon).", "r²SCAN relaxation of the glass in our DFT code, 6 runs (103 atoms): 270 to 509 s each on 16 vCPUs (AMD EPYC, Intel Xeon).", "levels of the glass in our DFT code, once with HSE06 and twice with dielectric-dependent PBE0, 6 runs (103 atoms): 287 to 366 s each on 16 vCPUs (AMD EPYC).", "melt and quench of the insulator on the channel with PET-MAD, 10 runs (272 atoms): 714 to 2,335 s each on 16 vCPUs (AMD EPYC, Intel Xeon).", "r²SCAN relaxation of the stack in our DFT code, 10 runs (368 atoms): 187 to 953 s each on 16 vCPUs (AMD EPYC, Intel Xeon)."]}